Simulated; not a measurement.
{"formula": "FeTa2F12", "space_group": "P-1", "property": "effective masses", "method": {"name": "r²SCAN+U+rVV10 without spin–orbit coupling or phonons, as the bare bands' conductivity masses, averaged over each edge's carriers at 300 K", "program": "The DFT code and BoltzTraP2 26.3.1"}, "notes": ["A carrier's mass is the harmonic mean over directions.", "The distance to the next band is the least at one k-point, among the states within 0.1 eV of the edge.", "A density-of-states mass is that of one band with both spins which would hold as many carriers.", "Spin–orbit coupling on its heavy atoms can change the masses markedly.", "The moments are held in their order, which a real crystal may have lost at 300 K. Another order, even of nearly the same energy, can halve or double a heavy mass.", "Values are capped at 50 mₑ. A heavier mass is only rough, and the interpolation's noise can make it far too light.", "These masses can depend strongly on the U, and with the same U two codes differed by a quarter in one of our tests. Real carriers in such a crystal may hop as small polarons, which are left out.", "Coordinates of k are in the reciprocal axes of the conventional cell.", "The remaining notes are on the crystal's structure and ground state.", "In our tests on five chlorides and bromides, the gap in r²SCAN with a U was up to 1.5 eV too narrow. We have tested no fluoride, whose gap may be several eV too narrow.", "r²SCAN+U+rVV10 can choose the wrong magnetic order, or give one to a crystal that really has none."], "caution": "Some of these results are doubtful; see the notes after them.", "values": {"electron_mass_mₑ": 12, "electron_masses_by_direction_mₑ": {"at 13° from [1−11]": 7.6, "at 15° from [1−10]": 9.6, "at 17° from [110]": 41}, "electron_mass_within_layers_mₑ": 14, "electron_density_of_states_mass_mₑ": 7.8, "effective_density_of_conduction_states_at_300_K_per_cm3": 5.4e+20, "conduction_bottom_at": "zone-boundary point k = (0, 0, 0.5)", "distance_to_the_next_conduction_band_of_its_spin_eV": 0.01, "distance_to_the_conduction_bottom_of_the_other_spin_eV": 0.11, "hole_mass_mₑ": 44, "hole_masses_by_direction_mₑ": {"along b": 15, "at 2° from [10−1]": "over 50", "at 24° from the normal to the bc plane": "over 50"}, "hole_mass_within_layers_mₑ": 30, "hole_density_of_states_mass_mₑ": 18, "effective_density_of_valence_states_at_300_K_per_cm3": 1.9e+21, "valence_top_at": "zone-boundary point k = (0.5, 0.5, 0.5)", "distance_to_the_next_valence_band_of_its_spin_eV": "over 3", "distance_to_the_valence_top_of_the_other_spin_eV": 2.08}, "structure": {"cell": {"a": 4.951, "b": 5.443, "c": 8.731, "alpha": 74.61, "beta": 90.15, "gamma": 63.06}, "sites": [["Fe", "1a", 0, 0, 0], ["Ta", "2i", 0.2586, 0.517, 0.7266], ["F", "2i", 0.0323, 0.2608, 0.4528], ["F", "2i", 0.0061, 0.7308, 0.8663], ["F", "2i", 0.0719, 0.2655, 0.7994], ["F", "2i", 0.4511, 0.742, 0.0688], ["F", "2i", 0.4515, 0.7441, 0.71], ["F", "2i", 0.4608, 0.7357, 0.3711]], "relaxed_in": "r²SCAN+U+rVV10 (U = 2.5 eV on Fe)", "starting_structure": "a guess, made by putting other elements into another crystal's structure, and relaxing or resizing it with learned potentials"}, "ground_state": {"method": "r²SCAN+U+rVV10", "program": "dft", "energy_above_hull_meV_per_atom": 0, "magnetic_order": "ferromagnetic", "kind_of_order_is_decided_in_this_method": false}, "notes_on_the_results": {"notes": ["Holes, whose edge lies at the zone-boundary point k = (0.5, 0.5, 0.5): 14.8 mₑ along b, 7700 at 2° from [10−1] and 11000 at 24° from the normal to the bc plane, with a harmonic mean of 44.2. Within the layers the mass runs from 14.8 mₑ along b to 9900 at 8° from the normal to the bc plane, with a harmonic mean of 29.5, or 22.8 with the heavier counted as 50. Their density-of-states mass, that of one band with both spins which would hold as many carriers as all their valleys do, is 17.8 mₑ. At the edge's own wavevector, the next band of its spin lies 3.97 eV lower. Among the states within 0.1 eV of the edge, that vertical distance falls to about 3.90 eV. The other spin's edge lies about 2.08 eV lower.", "The remaining notes are on the crystal's structure and ground state.", "The magnetic order is undecided, since the lowest states are too close to rank with confidence.", "The gap depends on the order: in r²SCAN+U+rVV10 and on the same k-points, another state, with opposed spins and no net moment, has a gap that is 0.05 eV wider."], "on_the_method": {"known_error": "We have no test on magnets or on bands as narrow as its electrons' and holes', whose masses depend strongly on the functional and the U, and whose real carriers often hop as small polarons."}}, "run_times": {"this_property": ["r²SCAN+U+rVV10 single point with band energies, 5 runs (15 atoms, 224 k-points, spin-polarised): from 21 s (bands at 7 k-points) to 49 s (bands at 320 k-points) on 16 vCPUs (AMD EPYC), summing to 3.4 min.", "BoltzTraP2, band interpolation and Boltzmann transport (15 atoms, 13 bands, 421 irreducible k-points): 12 s on 4 vCPUs (Intel Xeon).", "Together these used 55 vCPU-minutes."]}}